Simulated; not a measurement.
{"material": "amorphous Ti₄₈Lu₄₀Zr₁₂ oxide", "nominal_atomic_percent": {"Lu": 14.29, "O": 64.29, "Ti": 17.14, "Zr": 4.29}, "how_its_cells_were_made": "The learned potential PET-MAD-S 1.6 cooled 6 melts of about 98 atoms (starting temperature 3500 to 4400 K) at 77 to 97 K/ps, with its pressure corrected to DFT's, to 45% of their starting temperature, and then to 300 K in a few ps. VASP, in r²SCAN+rVV10 without spin, then relaxed each glass's atoms and volume at 0 K. Springs kept the hot anions from pairing. So fast a quench leaves more disorder than a real glass has, and the composition may really crystallise or unmix.", "cell": "Number 5 of 6. One cell's values scatter about the glass's.", "atoms_in_the_cell": {"Lu": 14, "O": 63, "Ti": 17, "Zr": 4}, "structure": {"method": "A learned potential's quench, last relaxed in r²SCAN+rVV10 by our DFT code.", "cubic_cell_side_angstrom": 10.674, "positions_angstrom": {"Lu": [[1.31, 1.5, 2.7], [9.28, 3.25, 1.01], [0.97, 5.38, 10.06], [4.41, 6.73, 1.39], [7.11, 9.75, 0.11], [9.7, 6.3, 5.19], [6.89, 3.18, 5.82], [3.79, 2.28, 6.83], [4.0, 10.52, 1.07], [6.97, 8.61, 3.68], [0.39, 2.09, 6.62], [4.38, 5.3, 9.1], [7.19, 7.67, 7.08], [1.98, 8.68, 3.07]], "O": [[2.09, 1.73, 7.92], [5.84, 10.48, 4.28], [8.94, 2.17, 5.99], [2.59, 8.43, 7.47], [0.58, 7.38, 9.3], [0.75, 6.71, 6.51], [0.02, 4.22, 6.84], [8.1, 0.84, 1.51], [8.69, 6.49, 3.18], [5.03, 3.78, 7.71], [6.0, 9.91, 1.95], [2.21, 3.57, 2.61], [0.64, 7.18, 1.96], [7.69, 3.62, 7.84], [5.07, 8.64, 7.59], [5.78, 7.64, 5.38], [5.86, 5.39, 0.16], [1.78, 3.28, 10.16], [0.52, 10.15, 2.25], [4.18, 2.06, 4.7], [4.13, 0.11, 6.59], [9.85, 4.27, 9.55], [7.39, 9.93, 6.97], [0.05, 4.79, 1.34], [2.37, 3.56, 5.68], [3.4, 8.85, 4.78], [7.22, 0.67, 9.12], [6.07, 6.74, 2.91], [8.02, 4.94, 5.13], [10.21, 9.35, 7.1], [0.16, 0.63, 4.99], [2.44, 10.17, 9.85], [2.65, 1.53, 0.92], [7.48, 4.15, 2.22], [7.4, 3.06, 10.59], [5.06, 10.19, 9.61], [6.13, 7.88, 0.39], [2.34, 5.17, 8.23], [0.67, 5.25, 4.26], [2.91, 5.28, 0.43], [9.5, 9.98, 10.26], [5.61, 4.47, 4.56], [0.27, 8.34, 4.47], [3.43, 8.59, 1.58], [7.29, 2.05, 4.0], [4.58, 4.21, 2.15], [8.92, 6.31, 7.4], [2.98, 6.13, 3.09], [8.65, 8.81, 1.73], [8.48, 8.15, 5.29], [7.76, 8.45, 9.1], [8.62, 10.37, 3.94], [10.0, 2.43, 3.05], [8.68, 6.37, 0.24], [2.97, 0.13, 3.19], [10.62, 1.5, 0.68], [3.81, 7.37, 9.77], [5.47, 1.79, 1.67], [4.68, 3.19, 10.27], [5.96, 1.59, 7.15], [6.25, 6.26, 8.45], [10.3, 1.21, 8.46], [3.4, 6.01, 5.78]], "Ti": [[3.63, 8.91, 9.0], [9.45, 7.15, 1.68], [0.8, 8.04, 7.72], [9.23, 4.61, 7.92], [9.08, 1.51, 4.3], [3.12, 3.42, 0.8], [6.59, 0.89, 2.69], [9.72, 10.54, 1.3], [7.04, 5.34, 3.57], [4.15, 0.18, 4.7], [4.09, 7.79, 6.01], [1.25, 5.41, 2.63], [6.04, 3.76, 1.07], [9.86, 9.5, 5.14], [7.09, 6.83, 10.02], [5.81, 10.46, 7.72], [1.82, 5.18, 6.54]], "Zr": [[6.35, 2.63, 8.94], [1.39, 1.29, 9.76], [3.68, 4.37, 4.1], [8.93, 10.41, 8.39]]}}, "density": {"method": "The volume that VASP's r²SCAN+rVV10 gave after the learned potential's quench.", "known_error": "It was 4% from the measured density (root mean square) in 45 oxide glasses and dense films.", "g_per_cm3": 6.33}, "thermal_conductivity": {"method": "Calculated by the harmonic theory of Allen and Feldman, in r²SCAN+rVV10 without spin, by our plane-wave PAW DFT code. That relaxed the cell's atoms again at its volume, to 0.003 eV/Å, and found its force constants by perturbation theory, at 500 eV and Γ. They were interpolated to 4×4×4 wavevectors, with the long-ranged forces of the Born charges. A mode's diffusivity sums its couplings to the others by the heat flux, and we gave that sum's delta function a Gaussian's standard deviation of 1.1 meV, which is four spacings of the lower half of the modes. The modes have Bose–Einstein statistics, and the structure is frozen at every temperature. Anharmonicity, the long free paths of sound waves, any electrons' heat and a film's interfaces are left out.", "known_error": "It usually reads low, and it failed its check on films. For about 55 bulk oxide glasses at room temperature, it gave a median 0.8 of the measured value, and 0.65 to 1.1 for eight in ten. About a quarter of those were measured as diffusivities, which we multiplied by our own heat capacities. For 19 oxide and nitride films the median was 0.8 too, but that range was 0.5 to 1.6, and it predicted the changes between one laboratory's films no better than assuming none. In–Zn and In–Ga–Zn oxides read 0.45 to 0.75, and no oxide of Hf or Zr could be checked. Other temperatures are nearly unchecked, and the cold values can be much lower still, as Si₃N₄'s was at 100 K.", "at_300_k_w_per_m_k": 0.837, "along_x_y_and_z_at_300_k_w_per_m_k": [0.902, 0.794, 0.815], "by_temperature_w_per_m_k": {"100 K": 0.396, "150 K": 0.56, "200 K": 0.682, "250 K": 0.772, "300 K": 0.837, "400 K": 0.92, "500 K": 0.967, "600 K": 0.995}}, "dielectric_response": {"method": "Perturbation theory in r²SCAN+rVV10 by our DFT code, on a shifted 2×2×2 mesh, with the ions' part from the harmonic modes at Γ. One soft mode can dominate that part in a cell.", "known_error": "These weren't themselves checked against measurements. In 356 oxide cells both constants were a median 2% above those of a method in VASP, whose static constant erred by about 25% against measured oxides. That one was 1.6 to 1.8 times too high for five of nine films with much La or Zr, and only 0.4 to 0.6 of the four highest measured constants, those of Nb₂O₅, SrTa₂O₆, LaLuO₃ and a bismuth borate.", "electronic_dielectric_constant": 4.57, "static_dielectric_constant": 18.6, "mean_born_charges_e": {"Lu": 3.89, "O": -2.43, "Ti": 4.53, "Zr": 5.34}}, "run_times": ["r²SCAN+rVV10 relaxation, perturbation theory with a field and Allen–Feldman sums in our DFT code (98 atoms): 620 s on 16 vCPUs (AMD EPYC)."]}